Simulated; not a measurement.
{"formula": "Nb2Co2InBi", "space_group": "I-42d", "property": "effective masses", "method": {"name": "r²SCAN without spin–orbit coupling or phonons, as the bare bands' conductivity masses, averaged over each edge's carriers at 300 K", "program": "The DFT code and BoltzTraP2 26.3.1", "known_error": "We have no test on the edges of a gap that may lie between d levels, whose masses depend strongly on the functional."}, "notes": ["A carrier's mass is the harmonic mean over directions.", "The distance to the next band is the least at one k-point, among the states within 0.1 eV of the edge.", "Spin–orbit coupling on its heavy atoms can change the masses markedly.", "Spin–orbit coupling splits a degenerate valence top, and can make the holes' density-of-states mass lighter.", "Coordinates of k are in the reciprocal axes of the conventional cell.", "The remaining notes are on the crystal's structure and ground state.", "r²SCAN puts the magnetic metals Cr, Fe and Co too low in energy beside many of their compounds, so one that has been made can seem unstable, most of all where that element is among its competing phases.", "In an intermetallic compound, boride, carbide or silicide of a transition metal, the gap in r²SCAN can be too wide as well as too narrow."], "values": {"electron_mass_mₑ": 1.5, "electron_masses_by_direction_mₑ": {"in the ab plane": 1.6, "along c": 1.4}, "electron_density_of_states_mass_mₑ": 3.2, "effective_density_of_conduction_states_at_300_K_per_cm3": 1.4e+20, "conduction_bottom_at": "zone-boundary point k = (0, 0, 1)", "distance_to_the_next_conduction_band_eV": 0.0, "hole_mass_mₑ": 0.67, "hole_masses_by_direction_mₑ": {"in the ab plane": 0.51, "along c": 1.8}, "hole_density_of_states_mass_mₑ": 1.2, "effective_density_of_valence_states_at_300_K_per_cm3": 3.1e+19, "valence_top_at": "Γ", "distance_to_the_next_valence_band_eV": 0.0}, "structure": {"cell": {"a": 5.987, "c": 11.994}, "sites": [["Nb", "8c", 0, 0, 0.2446], ["Co", "8d", 0.2515, 0.25, 0.125], ["In", "4a", 0, 0, 0], ["Bi", "4b", 0, 0, 0.5]], "relaxed_in": "r²SCAN", "starting_structure": "a calculated one from the Open Quantum Materials Database"}, "ground_state": {"method": "r²SCAN", "program": "dft", "energy_above_hull_meV_per_atom": 58, "magnetic_order": "none"}, "notes_on_the_results": {"notes": ["The conduction band comes within 0.02 eV of its bottom at Γ too.", "Two bands meet at the conduction bottom, to within 5 meV.", "Two bands meet at the valence top, to within 5 meV."]}, "run_times": {"this_property": ["r²SCAN single point with band energies (12 atoms, 147 k-points, bands at 30 k-points): 30 s on 4 vCPUs (AMD EPYC).", "r²SCAN single point with band energies, 5 runs (12 atoms, 147 k-points): from 14 s (bands at 80 k-points) to 60 s (bands at 320 k-points) on 16 vCPUs (AMD EPYC), summing to 2.6 min.", "BoltzTraP2, band interpolation and Boltzmann transport (12 atoms, 14 bands, 458 irreducible k-points): 14 s on 4 vCPUs (AMD EPYC).", "Together these used 45 vCPU-minutes."]}}